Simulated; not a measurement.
{"formula": "C2H3O7PU", "space_group": "P2_1/c", "property": "core-level shift in X-ray photoemission", "of": {"line": "O 1s", "reference": "IrO₂, in space group 136"}, "method": {"name": "r²SCAN without spin–orbit coupling, with a core electron taken out of one atom in a supercell of 112 atoms, and the valence electrons relaxed (ΔSCF). Our own script subtracts the reference crystal's result", "program": "VASP 6.6.1, with our DFT code and pydefect 0.10.1 for a charged supercell's images", "known_error": "In our tests on 16 lines of oxides with a gap, 11 shifts were 0.4 to 1.5 eV above the measured ones, by 1.1 on average, and the others, which were Ti's and those of the narrow-gap Bi₂O₂Se, were up to 0.8 below them."}, "notes": ["The hole leaves the supercell charged. The screening part includes a correction of +0.61 eV for its periodic images, with the electrons' permittivity of 2.7 to 3.1 that our DFT code gives in r²SCAN.", "Counted from the valence band's top, as the known error's measurements of such crystals are too, a shift tells as much of that top as of the atom's charge. Counted from the Fermi level, as most spectra are, the line would lie higher by up to that top's real distance from the conduction band. The top is r²SCAN's, whose error differs between kinds of state, so a small shift between two crystals with unlike tops may be the functional's.", "The f states of U are treated as ordinary bands, without spin–orbit coupling or a correction for their correlation. If they lie at the valence band's top, the energy, which is counted from there, is less sure than usual.", "The sites of O are numbered as the structure lists them, and a value without a site is the mean over its atoms.", "A positive shift is a higher binding energy than the reference's. The initial-state part is from the level's depth in the ground state, and the screening part is positive where the hole is screened less well than in the reference. Satellites, vibrations and surfaces are left out.", "The level's depth is from the crystal's own cell, and the screening part from two runs of the supercell with the same settings, with the hole and without. There the hole's atom is a species of its own, and the others may have softer PAW files.", "The reference was calculated at its measured structure.", "The remaining notes are on the crystal's structure and ground state.", "Where empty 5f levels set the gap, that in r²SCAN+rVV10 can be far narrower than a hybrid functional's, and we haven't tested it against measurement.", "With spin–orbit coupling a gap in r²SCAN+rVV10 is usually too narrow, so it needn't be nearer the real one than the gap without."], "caution": "The crystal's structure or ground state is in some doubt; see the notes after the results.", "structure": {"cell": {"a": 6.679, "b": 7.118, "c": 13.97, "beta": 103.78}, "sites": [["U", "4e", 0.1452, 0.1681, 0.2375], ["H", "4e", 0.1077, 0.6228, 0.0441], ["H", "4e", 0.3433, 0.4967, 0.0683], ["H", "4e", 0.5007, 0.6293, 0.4422], ["C", "4e", 0.2717, 0.6294, 0.0812], ["C", "4e", 0.3658, 0.7084, 0.539], ["P", "4e", 0.2924, 0.6674, 0.2105], ["O", "4e", 0.0535, 0.2036, 0.1092], ["O", "4e", 0.1552, 0.6651, 0.7247], ["O", "4e", 0.1877, 0.5017, 0.2508], ["O", "4e", 0.2258, 0.1392, 0.3668], ["O", "4e", 0.379, 0.5533, 0.5787], ["O", "4e", 0.4301, 0.7547, 0.9599], ["O", "4e", 0.4846, 0.1957, 0.2362]], "relaxed_in": "r²SCAN+rVV10", "starting_structure": "a measured one from the Crystallography Open Database"}, "values": {"binding_energy_from_the_valence_band_top_eV": 529.47, "binding_energy_shift_eV": -0.53, "initial_state_part_eV": -3.01, "screening_part_eV": 2.49, "binding_energy_from_the_valence_band_top_by_site_eV": {"O1": 528.93, "O2": 529.46, "O3": 529.45, "O4": 528.97, "O5": 529.52, "O6": 530.74, "O7": 529.25}, "binding_energy_shift_by_site_eV": {"O1": -1.07, "O2": -0.54, "O3": -0.55, "O4": -1.03, "O5": -0.48, "O6": 0.74, "O7": -0.75}, "initial_state_part_by_site_eV": {"O1": -3.1, "O2": -2.98, "O3": -2.97, "O4": -3.06, "O5": -3.33, "O6": -2.38, "O7": -3.27}, "screening_part_by_site_eV": {"O1": 2.03, "O2": 2.44, "O3": 2.42, "O4": 2.03, "O5": 2.85, "O6": 3.12, "O7": 2.52}, "counted_from": "the valence band's top", "reference_counted_from": "the Fermi level"}, "ground_state": {"method": "r²SCAN+rVV10", "program": "our DFT code", "energy_above_hull_meV_per_atom": 128, "magnetic_order": "none"}, "notes_on_the_results": {"notes": ["The remaining notes are on the crystal's structure and ground state.", "The ground state's band edges weren't searched for again with spin–orbit coupling, so its gap with that may be too wide."]}, "run_times": {"this_property": ["Our DFT code, r²SCAN DFPT permittivity and Born charges with their ground state (56 atoms, 36 k-points, 144-point k-mesh for the field's response in a reduced basis): 7.7 min on 16 vCPUs (AMD EPYC).", "pydefect, image-charge correction: 2 s on 4 vCPUs (AMD EPYC).", "Its runs, timed or not, include those on its reference."]}}